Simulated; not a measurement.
{"step": "Ni(iPr-amd)* → Ni(CH3CH(CH3)NC(CH2)NCH(CH3)CH3)* + H*", "abbreviations": {"iPr-amd": "N,N'-diisopropylacetamidinate, C8H17N2"}, "face": "NiSi(111)", "about": "Part of a network of reactions for the thermal atomic layer deposition of NiSi on itself. The slab was cut from the crystal at rev-vdW-DF2's lattice (a = 5.156, b = 3.364, c = 5.600 Å), and is 8.2 Å thick, with its lowest 57% of atoms held and Ni and Si outermost. In rev-vdW-DF2 it had the lowest surface energy, by only 1 to 3%, of 39 endings of 9 low-index faces that aren't polar, each in its smallest cell, at chemical potentials midway between those of the film's equilibria with its two neighbouring solids. In rev-vdW-DF2's tests of this slab with Cl, CO and an adatom, a finer k-mesh than the energies' moved an energy of adsorption by up to 0.01 eV (0.8%), a wider cell (where the site was the same) by 0.009 eV (0.7%), and more held layers by 0.03 eV (2.3%), where the percentages are of those energies' mean size.", "method": "Plane-wave PAW DFT in our DFT code. rev-vdW-DF2 made the structures and vibrations, from starts that learned potentials proposed, and r²SCAN+rVV10, optB88-vdW and RPBE are single points on those structures. optB88-vdW is close kin to rev-vdW-DF2, so their agreement shows little, and RPBE has no dispersion, so it binds large fragments too weakly. A star marks what is adsorbed. Each fragment is alone in its cell on a clean face, where a film that grows is crowded and rough. Energies are electronic, with no zero-point energy unless they say so. The slab is Ni56Si64, with its lowest 68 atoms held, in a cell of 1.54 nm² by 27.5 Å, with a dipole correction. Its k-mesh is 2×2 shifted for structures and 3×3 shifted for energies, which are extrapolated from a Gaussian smearing of 0.2 eV. Each energy had a search for lower electronic states. rev-vdW-DF2's also tested for a magnet, and the other methods have spin only where it found one. Wavenumbers are with the slab held still, so by the reduced mass the stretch of a bond to one of its atoms is too low, by up to about half where that atom is much the lighter. Reactants and products are each at their lowest found, and apart, from runs that aren't among those timed here. Atoms count as bonded within 1.22 times the sum of their covalent radii plus 0.1 Å, and hollows of different stacking aren't told apart.", "search": "The learned potential PET-MAD began 18 scans and 40 guesses with the bonds half made, and refined the lowest, which it also tried at 24 other places. Another learned potential climbed from 32 copies of the lowest tops. DFT tried 4 of the lowest paths, and a lower one may exist. Moves between sites and conformers are taken to be faster than the step. One calculator jumped between all these structures, which is the likely cause of any warning on its trajectory's energy.", "known_errors": ["Against 15 barriers of small molecules on Ru, Rh, Ir and NiAl, derived from measurements (three are those of functionals that match molecular beams, one of them RPBE), the mean absolute error was 0.41 eV (46% of the mean size) in rev-vdW-DF2, 0.50 (55%) in r²SCAN+rVV10, 0.35 (39%) in optB88-vdW and 0.16 (18%) in RPBE. On average rev-vdW-DF2 put the 7 from the gas 0.56 eV (77%) too low, the 5 splittings on the surface 0.29 eV (31%) too low and the 3 recombinations 0.28 eV (22%) too high. In rev-vdW-DF2, 29 differences between them of over 0.2 eV (0.87 on average) were 58% off, and 86% had the right sign. So rev-vdW-DF2 missed our pass mark (0.2 eV and 25%, with differences under 50% off and 85% right in sign). RPBE met it. Trends between faces are barely tested. No measured case had a halogen, a precursor or a large ligand, or was on Mo or a silicide.", "In all 26 whole reactions that were checked against tabulated enthalpies (of metal halides, carbonyls and RuO₄), all four methods put the way from the gaseous precursor to the film too far uphill, by a mean 1.6 to 1.9 eV a molecule (47% to 57% of the mean size). Their spread doesn't show this error, and how it's shared among the steps is unknown.", "A random 162 steps were searched again on PET-MAD alone, about three times as hard and from another seed. In rev-vdW-DF2 its top was over 0.1 eV lower (about 14% of a typical barrier) in 24, and that much higher in 11. Only 10 of the lower ones were converged saddles that lead to the products, and those were at most 0.5 eV lower.", "As a test of the program alone, VASP made r²SCAN+rVV10 single points on the same structures for 1099 steps of smaller fragments without spin. Its barriers differed from our DFT code's by a mean 0.004 eV (0.6% of their mean size), and by at most 0.03."], "outcome": "The top is a saddle that was converged on DFT's forces, with a negative curvature along its mode. DFT relaxations from its two sides gave the structures before and after it. Those could stop at 0.05 eV/Å, so either may be a shelf and no true minimum.", "top_above_the_reactants_eV": {"rev-vdW-DF2": 1.56, "r²SCAN+rVV10": 1.59, "optB88-vdW": 1.66, "RPBE": 2.2, "range": "0.64 eV, 37% of their mean size (0.10 eV without RPBE)"}, "reaction_energy_eV": {"rev-vdW-DF2": 0.13, "r²SCAN+rVV10": -0.01, "optB88-vdW": 0.09, "RPBE": 0.37, "range": "0.38 eV, 253% of their mean size (0.14 eV without RPBE)", "signs": "too near zero to tell"}, "rates": {"about": "By transition-state theory, at kT/h over the highest in free energy of the top and the two sides, with no tunnelling, diffusion or count of equivalent paths. Where two fragments meet, a constant is per site, and is to be multiplied by both coverages. The adsorbate's atoms vibrate harmonically on a rigid slab, with imaginary modes and those under 50 cm⁻¹ raised to that, which understates the entropy of what is loosely bound.", "°C": [200, 300, 400], "forward": {"rev-vdW-DF2_zero_point_change_to_the_top_eV": -0.22, "rev-vdW-DF2_prefactor_over_the_top_at_300_°C_per_s": "7.6e+11", "log10_rate_constant_per_s": {"rev-vdW-DF2": [-2.4, 0.1, 1.9], "r²SCAN+rVV10": [-2.8, -0.2, 1.7], "optB88-vdW": [-3.5, -0.8, 1.2], "RPBE": [-9.2, -5.5, -2.9], "range": [6.8, 5.6, 4.8], "range_without_RPBE": [1.1, 0.9, 0.7]}}, "backward": {"rev-vdW-DF2_zero_point_change_to_the_top_eV": -0.08, "rev-vdW-DF2_prefactor_over_the_top_at_300_°C_per_s": "3.2e+12", "log10_rate_constant_per_s": {"rev-vdW-DF2": [-1.9, 0.6, 2.4], "r²SCAN+rVV10": [-3.8, -0.9, 1.1], "optB88-vdW": [-3.3, -0.5, 1.4], "RPBE": [-6.1, -2.9, -0.5], "range": [4.2, 3.5, 2.9], "range_without_RPBE": [1.9, 1.5, 1.3]}}}, "in_rev-vdW-DF2": {"apart": {"Ni(iPr-amd)*": "Ni to 2 Ni and 3 Si; N to 1 Si", "Ni(CH3CH(CH3)NC(CH2)NCH(CH3)CH3)*": "Ni to 3 Si; C to 1 Si; N to 1 Si", "H*": "H to 1 Si"}, "along_the_path": {"before": {"eV_against_the_top_on_the_structures_mesh": -1.1, "parting_C2–H4_Å": 1.1, "bonded": "Ni to 2 Ni and 3 Si; N to 2 Si"}, "top": {"eV_against_the_top_on_the_structures_mesh": 0.0, "parting_C2–H4_Å": 1.7, "bonded": "Ni to 2 Ni and 3 Si; H to 1 Ni; N to 1 Si; N to 2 Si"}, "after": {"eV_against_the_top_on_the_structures_mesh": -0.56, "parting_C2–H4_Å": 2.62, "bonded": "Ni to 2 Ni and 3 Si; C to 1 Ni; H to 1 Ni and 1 Si; N to 1 Si; N to 2 Si"}}, "at_the_top": {"bonds_to_the_slab_Å": {"Ni1–Si(s)": [2.2, 2.22, 2.37], "Ni1–Ni(s)": [2.5, 2.66], "H4–Ni(s)": [1.58], "N7–Si(s)": [1.97], "N18–Si(s)": [2.0, 2.09]}, "own_bonds_Å": {"C2–C6": 1.37, "Ni1–N7": 2.0, "C6–N7": 1.41, "N7–C8": 1.52, "C8–C10": 1.53, "C8–C14": 1.53, "C6–N18": 1.44, "N18–C19": 1.52, "C19–C21": 1.52, "C19–C25": 1.52}, "bader_charge_e": -1.51, "bader_charges_e": {"Ni1": -0.17, "C2": -0.05, "C6": 0.65, "N7": -1.26, "C8": 0.3, "C10": 0.0, "C14": 0.01, "N18": -1.4, "C19": 0.28, "C21": 0.01, "C25": 0.02}, "work_function_eV": {"clean": 4.92, "with_it": 3.94}, "d_band_centre_of_the_bonded_atoms_when_clean_eV": -2.07, "largest_move_of_a_slab_atom_Å": 0.23, "wavenumbers_cm-1": "434i 54 76 89 94 106 125 148 161 188 196 212 215 229 237 250 262 281 313 325 354 381 403 412 469 495 516 576 637 713 759 760 834 838 876 891 902 903 917 929 942 982 1085 1093 1116 1123 1153 1157 1194 1206 1277 1311 1323 1332 1347 1347 1364 1366 1390 1420 1423 1425 1431 1437 1442 1444 1453 1541 2890 2915 2927 2929 2934 2945 2982 2994 2997 3002 3003 3008 3010 3012 3089 3183", "structure_Å": "Ni1 0.00 0.00 0.56; C2 -1.12 -3.44 2.77; H3 -2.02 -4.02 2.96; H4 -0.67 -4.23 1.34; H5 -0.24 -3.73 3.34; C6 -1.17 -2.23 2.12; N7 0.03 -1.56 1.80; C8 0.97 -1.42 3.00; H9 0.34 -1.66 3.87; C10 2.16 -2.37 2.98; H11 1.86 -3.42 2.80; H12 2.68 -2.32 3.95; H13 2.88 -2.10 2.19; C14 1.41 0.03 3.13; H15 0.55 0.71 3.18; H16 2.05 0.34 2.29; H17 2.01 0.15 4.05; N18 -2.35 -1.91 1.36; C19 -3.56 -1.64 2.23; H20 -4.30 -1.24 1.51; C21 -4.20 -2.85 2.90; H22 -4.27 -3.71 2.22; H23 -3.68 -3.15 3.82; H24 -5.23 -2.57 3.17; C25 -3.25 -0.52 3.22; H26 -2.85 0.37 2.71; H27 -4.18 -0.22 3.73; H28 -2.53 -0.85 3.98; Ni(s) 1.43 -0.45 -1.44; Si(s) 0.72 1.71 -0.67; Si(s) -2.07 -0.40 -0.07; Ni(s) -1.67 1.91 -0.22; Si(s) 0.72 -2.20 0.08; Ni(s) -0.48 -4.26 -0.23; Si(s) -2.45 -3.11 -0.23"}}, "notes": ["Whatever has over nine atoms other than H is in a wider cell than the rest. Each energy is taken against its own cell's clean slab."], "run_times": ["a search for a fragment's poses with the learned potential PET-MAD (148 atoms): 2,140 s on 16 vCPUs (Intel Xeon).", "a search for a step's saddles with the learned potential PET-MAD (148 atoms): 2,859 s on 16 vCPUs (AMD EPYC).", "rev-vdW-DF2 search for a saddle and its ends in our DFT code, with the learned potential PET-MAD choosing the steps, 2 runs (148 atoms): 1,331 to 2,836 s each on 16 vCPUs (AMD EPYC, Intel Xeon).", "rev-vdW-DF2 relaxation of a slab in our DFT code (120 atoms): 55 s on 16 vCPUs (AMD EPYC).", "rev-vdW-DF2 single point on a slab in our DFT code, with a search for lower electronic states, 3 runs (120 to 148 atoms): 36 to 906 s each on 16 vCPUs (AMD EPYC).", "r²SCAN+rVV10 single point on a slab in our DFT code, with a search for lower electronic states, 2 runs (120 to 148 atoms): 214 to 319 s each on 16 vCPUs (AMD EPYC).", "optB88-vdW single point on a slab in our DFT code, with a search for lower electronic states, 2 runs (120 to 148 atoms): 69 to 175 s each on 16 vCPUs (AMD EPYC, Intel Xeon).", "RPBE single point on a slab in our DFT code, with a search for lower electronic states, 2 runs (120 to 148 atoms): 54 to 101 s each on 16 vCPUs (AMD EPYC, Intel Xeon).", "searches for saddles and their ends with a learned potential, and not DFT (148 atoms): 21 s on one shared H100.", "rev-vdW-DF2 force constants of an adsorbate by finite differences in our DFT code, 5 runs (148 atoms): 759 to 2,070 s each on 16 vCPUs (AMD EPYC, Intel Xeon)."]}